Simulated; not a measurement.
{"title": "The residual resistivity of Mo (bcc) with Ar on sites of Mo, 6.0 for each 100 of all its sites", "composition, at.%": {"Mo": 94.0, "Ar": 6.0}, "the perfect crystal": "Mo (bcc), Im-3m (229)", "series": ["The residual resistivity of Mo (bcc) with Ar on sites of Mo", "The residual resistivity of Mo (bcc) with defects, about 6 for each 100 of all the crystal's sites", "The residual resistivity of metals with Ar on sites of the host, about 6 for each 100 of all the crystal's sites"], "method": "The Kubo–Greenwood formula, summed by our own script on the levels and velocities of plane-wave PAW DFT in VASP 6.6.1, in r²SCAN, PBEsol and LDA, all on structures that PBEsol relaxed at 400 eV on 2×2×2 k-points. Each method has one self-consistent run on each cell, on 8 other inequivalent k-points, at 400 eV, with a Gaussian smearing of 0.1 eV and the PBE PAW datasets Ar and Mo. The runs have no spin, and no moments were tried. A periodic cell conducts perfectly by itself, so each one's conductivity, as a mean over directions, was summed with an added scattering rate η of 0.1 to 0.5 eV (a Lorentzian's half width), and fitted to 1/(ρ + aη) + cη. The result is the cells' mean ρ, and the extrapolation is our own. The atoms are at rest, so it leaves out phonons, as well as grain boundaries, surfaces, spin–orbit coupling and localisation beyond the cell.", "structures found by": "Three supercells of different shapes each had 200 Mo sites. In each, 12 random Mo atoms were replaced by Ar. Each cell was shaken and relaxed on the learned potential PET-MAD, and PBEsol then relaxed its atoms and its cell. The disorder is frozen in, and wasn't annealed. We didn't calculate whether the crystal would hold so much, or would hold it in this form, so a real film may instead have other defects, clusters or a second phase.", "our tests": "We compared about 680 of our results with about 3 defects for each 100 sites, in PBEsol, with the dilute limit by another method and program, which they needn't match exactly. In hosts with ample carriers, about 530 defects with no spin gave a median of 0.99 times that limit, with four fifths between 0.78 and 1.22 times, and all between 0.3 and 2.5. Another 70 weak scatterers, whose limit is under 5 µΩ·cm, gave 0.8 to 2.3 times, and 34 that were run with spin 0.2 to 1.9. In semimetals and other hosts with few carriers, 46 gave 0.1 to 3.3 times. That leaves out the cases that we call unresolved and ten whose guests lay in another place, and no larger amount was compared. The functionals share these errors, so their spread is no bound on them.", "lab check": "This method narrowly passed its lab check on crystals. r²SCAN (or PBEsol, for three with moments) was off by a factor of 1.32 on average, where our limit for passing is 1.35, against the measured residual resistivities of 21 crystals with 2 to 26% of vacancies or solutes. It gave 0.6 to 1.3 times the measured value, but 3.5 times for one nitride whose perfect crystal is unstable. It put in the right order all ten pairs that differ only in amount, and whose measured values differ by over 20%. None had interstitials or exchanged atoms, and none was of NiAl, TiN, Ru, Mo, Rh or Ir.", "results": {"r²SCAN": {"the residual resistivity, in µΩ·cm": 51.6, "the same from each cell alone, µΩ·cm": [47.6, 53.3, 54.0], "the same from η of 0.2 to 0.6 eV, µΩ·cm": 52.9, "the same for the perfect crystal, which should give zero, µΩ·cm": 0.1, "states at the Fermi level, per eV and atom": 0.6, "the perfect crystal's states there": 0.52}, "PBEsol": {"the residual resistivity, in µΩ·cm": 48.6, "the same from each cell alone, µΩ·cm": [45.6, 50.3, 49.8], "the same from η of 0.2 to 0.6 eV, µΩ·cm": 49.8, "the same for the perfect crystal, which should give zero, µΩ·cm": 0.1, "states at the Fermi level, per eV and atom": 0.64, "the perfect crystal's states there": 0.57}, "LDA": {"the residual resistivity, in µΩ·cm": 47.6, "the same from each cell alone, µΩ·cm": [44.9, 49.2, 48.7], "the same from η of 0.2 to 0.6 eV, µΩ·cm": 48.9, "the same for the perfect crystal, which should give zero, µΩ·cm": 0.1, "states at the Fermi level, per eV and atom": 0.64, "the perfect crystal's states there": 0.57}}, "the methods' range, as % of their mean": 8, "the resistivity over the number of defects for each 100 of all the sites, µΩ·cm": {"r²SCAN": 8.6, "PBEsol": 8.1, "LDA": 7.9}, "each element's rough share of the states at the Fermi level within the atoms' spheres, in r²SCAN, %": {"Mo": 98, "Ar": 2}, "the relaxed cells, in PBEsol": {"density, g/cm³": 9.96, "the perfect crystal's density, g/cm³": 10.5, "swelling over the perfect crystal with as many sites, % by volume (unsure by 0.5 points or more)": 1.4, "the largest principal strain of any cell against the perfect crystal, at equal volumes, % (unsure by up to 2 points)": 0.5, "rms move of the atoms from their sites, Å": 0.12, "shortest and typical distance from an atom of the first element to the nearest of the second, Å": {"Ar–Ar": [2.56, 2.98], "Ar–Mo": [2.41, 2.61], "Mo–Mo": [2.4, 2.65]}}, "the first cell": {"vectors, Å": [[-3.136, -6.272, -12.538], [3.129, -12.533, 6.265], [-14.109, -1.572, 4.703]], "atoms, Å": [["Ar", -4.57, -17.19, -4.59], ["Ar", -7.81, -17.25, 1.6], ["Ar", -1.37, -13.85, -1.34], ["Ar", 0.17, -12.43, 0.13], ["Ar", -9.44, -9.33, 0.01], ["Ar", -9.43, -6.62, 0.02], ["Ar", -9.52, -12.57, 6.24], ["Ar", -1.56, -4.67, -1.57], ["Ar", -0.06, -9.32, 3.19], ["Ar", -4.6, -7.94, 4.77], ["Ar", -1.49, -4.68, 1.14], ["Ar", -11.04, -4.76, 4.7], ["Mo", -9.42, -18.79, -3.16], ["Mo", -7.86, -17.25, -4.71], ["Mo", -6.31, -15.64, -6.31], ["Mo", -6.31, -18.83, -3.13], ["Mo", -3.13, -15.65, -6.2], ["Mo", -1.56, -14.06, -7.83], ["Mo", -1.49, -17.23, -4.7], ["Mo", -14.1, -14.1, -4.69], ["Mo", -12.52, -12.58, -6.21], ["Mo", -14.11, -17.21, -1.57], ["Mo", -12.54, -15.65, -3.13], ["Mo", -10.99, -14.07, -4.69], ["Mo", -9.41, -12.52, -6.24], ["Mo", -7.83, -10.94, -7.84], ["Mo", -6.28, -9.4, -9.41], ["Mo", -4.73, -7.77, -10.95], ["Mo", -12.56, -18.77, 0.01], ["Mo", -10.98, -17.23, -1.55], ["Mo", -9.43, -15.69, -3.14], ["Mo", -7.88, -14.09, -4.64], ["Mo", -6.25, -12.52, -6.26], ["Mo", -4.7, -10.95, -7.86], ["Mo", -3.11, -9.37, -9.38], ["Mo", -7.85, -17.25, -1.62], ["Mo", -6.3, -15.65, -3.14], ["Mo", -4.74, -14.04, -4.7], ["Mo", -3.13, -12.51, -6.29], ["Mo", -1.57, -10.96, -7.83], ["Mo", -4.74, -17.26, -1.5], ["Mo", -3.18, -15.69, -3.16], ["Mo", -1.59, -14.1, -4.72], ["Mo", 0.0, -15.68, -3.15], ["Mo", -15.71, -9.35, -6.25], ["Mo", -14.08, -7.79, -7.82], ["Mo", -14.08, -10.96, -4.65], ["Mo", -12.52, -9.41, -6.26], ["Mo", -10.96, -7.82, -7.87], ["Mo", -14.12, -14.11, -1.59], ["Mo", -12.53, -12.52, -3.1], ["Mo", -10.95, -10.98, -4.73], ["Mo", -9.39, -9.41, -6.3], ["Mo", -7.84, -7.84, -7.85], ["Mo", -6.26, -6.27, -9.37], ["Mo", -12.56, -15.67, -0.01], ["Mo", -10.98, -14.13, -1.56], ["Mo", -9.42, -12.54, -3.12], ["Mo", -7.83, -10.97, -4.71], ["Mo", -6.28, -9.4, -6.28], ["Mo", -4.72, -7.83, -7.85], ["Mo", -3.12, -6.27, -9.41], ["Mo", -11.02, -17.22, 1.57], ["Mo", -9.44, -15.65, -0.03], ["Mo", -7.84, -14.13, -1.58], ["Mo", -6.31, -12.51, -3.12], ["Mo", -4.71, -10.98, -4.72], ["Mo", -3.15, -9.4, -6.26], ["Mo", -1.59, -7.84, -7.85], ["Mo", -6.28, -15.66, -0.01], ["Mo", -4.75, -14.14, -1.57], ["Mo", -3.18, -12.52, -3.17], ["Mo", -1.59, -10.97, -4.73], ["Mo", -3.15, -15.69, 0.02], ["Mo", 0.01, -12.51, -3.24], ["Mo", -0.01, -15.76, 0.01], ["Mo", -14.11, -7.83, -4.71], ["Mo", -12.55, -6.28, -6.29], ["Mo", -14.14, -10.97, -1.57], ["Mo", -12.55, -9.4, -3.11], ["Mo", -11.0, -7.91, -4.78], ["Mo", -9.39, -6.31, -6.28], ["Mo", -12.56, -12.55, 0.0], ["Mo", -10.99, -11.01, -1.59], ["Mo", -9.41, -9.44, -3.21], ["Mo", -7.84, -7.83, -4.75], ["Mo", -6.25, -6.29, -6.26], ["Mo", -4.73, -4.7, -7.85], ["Mo", -12.4, -15.7, 3.1], ["Mo", -10.96, -14.12, 1.56], ["Mo", -9.43, -12.57, -0.01], ["Mo", -7.84, -10.99, -1.58], ["Mo", -6.28, -9.4, -3.16], ["Mo", -4.7, -7.84, -4.7], ["Mo", -3.15, -6.29, -6.3], ["Mo", -9.36, -15.71, 3.15], ["Mo", -7.84, -14.07, 1.54], ["Mo", -6.3, -12.53, -0.02], ["Mo", -4.73, -10.99, -1.59], ["Mo", -3.14, -9.41, -3.14], ["Mo", -1.59, -7.84, -4.72], ["Mo", -6.25, -15.64, 3.16], ["Mo", -4.73, -14.11, 1.57], ["Mo", -3.24, -12.52, 0.02], ["Mo", -1.63, -10.87, -1.63], ["Mo", -0.01, -9.4, -3.15], ["Mo", -1.6, -14.17, 1.7], ["Mo", 1.59, -14.14, 1.6], ["Mo", -15.69, -6.29, -3.14], ["Mo", -14.14, -7.84, -1.6], ["Mo", -12.57, -6.32, -3.12], ["Mo", -12.63, -9.41, 0.02], ["Mo", -11.08, -7.84, -1.72], ["Mo", -9.39, -6.26, -3.18], ["Mo", -7.76, -4.69, -4.73], ["Mo", -12.49, -12.52, 3.07], ["Mo", -11.01, -11.02, 1.57], ["Mo", -7.75, -7.83, -1.71], ["Mo", -6.28, -6.29, -3.14], ["Mo", -4.69, -4.72, -4.7], ["Mo", -10.87, -14.13, 4.69], ["Mo", -9.38, -12.54, 3.07], ["Mo", -7.82, -10.98, 1.58], ["Mo", -6.23, -9.42, -0.02], ["Mo", -4.68, -7.85, -1.57], ["Mo", -3.17, -6.29, -3.17], ["Mo", -1.59, -4.71, -4.78], ["Mo", -12.53, -3.22, 0.02], ["Mo", -7.81, -14.14, 4.66], ["Mo", -6.29, -12.54, 3.11], ["Mo", -4.72, -10.99, 1.54], ["Mo", -3.15, -9.44, -0.01], ["Mo", -1.57, -7.86, -1.59], ["Mo", -4.7, -14.11, 4.71], ["Mo", -3.16, -12.57, 3.13], ["Mo", -1.66, -10.98, 1.57], ["Mo", -0.04, -9.38, -0.06], ["Mo", -1.59, -14.12, 4.75], ["Mo", -0.03, -12.57, 3.22], ["Mo", 1.52, -10.93, 1.57], ["Mo", -14.1, -4.71, -1.58], ["Mo", -14.13, -7.86, 1.55], ["Mo", -12.62, -6.27, 0.0], ["Mo", -10.97, -4.73, -1.52], ["Mo", -12.54, -9.42, 3.14], ["Mo", -11.07, -7.85, 1.7], ["Mo", -7.84, -4.7, -1.59], ["Mo", -6.27, -3.15, -3.11], ["Mo", -11.01, -10.98, 4.69], ["Mo", -9.42, -9.45, 3.2], ["Mo", -7.74, -7.83, 1.72], ["Mo", -6.26, -6.25, -0.01], ["Mo", -4.75, -4.71, -1.56], ["Mo", -3.15, -3.12, -3.13], ["Mo", -11.0, -14.13, 7.86], ["Mo", -7.83, -10.96, 4.7], ["Mo", -6.32, -9.44, 3.14], ["Mo", -4.7, -7.84, 1.52], ["Mo", -3.21, -6.39, 0.02], ["Mo", -7.83, -14.11, 7.86], ["Mo", -6.26, -12.56, 6.26], ["Mo", -4.74, -11.06, 4.69], ["Mo", -3.19, -9.46, 3.09], ["Mo", -1.6, -7.86, 1.58], ["Mo", 0.11, -6.41, 0.02], ["Mo", -3.15, -12.54, 6.25], ["Mo", -1.62, -11.0, 4.71], ["Mo", 0.01, -12.49, 6.26], ["Mo", 1.58, -10.95, 4.73], ["Mo", -14.12, -4.7, 1.53], ["Mo", -12.49, -6.33, 3.1], ["Mo", -10.96, -4.7, 1.54], ["Mo", -9.42, -3.14, 0.0], ["Mo", -12.53, -9.38, 6.26], ["Mo", -10.95, -7.92, 4.75], ["Mo", -9.4, -6.24, 3.19], ["Mo", -7.81, -4.71, 1.6], ["Mo", -6.31, -3.15, 0.0], ["Mo", -10.95, -10.97, 7.86], ["Mo", -9.4, -9.38, 6.29], ["Mo", -7.86, -7.83, 4.74], ["Mo", -6.29, -6.28, 3.12], ["Mo", -4.72, -4.71, 1.59], ["Mo", -3.25, -3.04, 0.02], ["Mo", -1.58, -1.47, -1.55], ["Mo", -9.39, -12.52, 9.45], ["Mo", -7.81, -10.91, 7.86], ["Mo", -6.3, -9.44, 6.3], ["Mo", -3.14, -6.27, 3.16], ["Mo", 0.01, -2.93, 0.01], ["Mo", -1.5, -7.78, 4.71], ["Mo", 0.05, -6.17, 3.11], ["Mo", -12.56, -3.12, 3.11], ["Mo", -12.48, -6.24, 6.32], ["Mo", -9.39, -3.08, 3.09], ["Mo", -7.84, -1.59, 1.57], ["Mo", -7.8, -4.7, 4.72], ["Mo", -6.29, -3.16, 3.12], ["Mo", -4.72, -1.61, 1.56], ["Mo", -14.09, -20.3, -1.57]]}, "run_times": ["relaxations with the learned potential PET-MAD, and not DFT, 4 runs (200 atoms): 35 to 42 s each on 4 vCPUs (AMD EPYC).", "PBEsol relaxation, in VASP, 9 runs (200 atoms): 509 to 7,497 s each on 32 vCPUs (AMD EPYC, Intel Xeon).", "r²SCAN single point with optical matrix elements, in VASP, 6 runs (200 atoms): 2,181 to 4,234 s each on 32 vCPUs (AMD EPYC, Intel Xeon).", "PBEsol single point with optical matrix elements, in VASP, 6 runs (200 atoms): 1,168 to 3,477 s each on 32 vCPUs (AMD EPYC).", "LDA single point with optical matrix elements, in VASP, 6 runs (200 atoms): 1,130 to 3,920 s each on 32 vCPUs (AMD EPYC)."]}